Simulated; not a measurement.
{"formula": "Hf2ON2", "space_group": "P1", "property": "effective masses", "method": {"name": "r²SCAN without spin–orbit coupling or phonons, as the bare bands' conductivity masses, averaged over each edge's carriers at 300 K", "program": "The DFT code and BoltzTraP2 26.3.1", "known_error": "We have no test on bands as narrow as its holes', whose masses depend strongly on the functional, and whose real carriers often hop as small polarons, while in our tests the electrons' masses of 12 semiconductors were 8% off HSE06's."}, "notes": ["A carrier's mass is the harmonic mean over directions.", "The distance to the next band is the least at one k-point, among the states within 0.1 eV of the edge.", "Coordinates of k are in the reciprocal axes of the conventional cell.", "The remaining notes are on the crystal's structure and ground state.", "The gap in r²SCAN is typically 20 to 30% too narrow, by our tests."], "caution": "Some of these results are doubtful; see the notes after them.", "values": {"electron_mass_mₑ": 0.69, "electron_masses_by_direction_mₑ": {"at 16° from [101]": 0.67, "at 8° from [1−1−1]": 0.69, "at 19° from [110]": 0.72}, "electron_density_of_states_mass_mₑ": 0.68, "effective_density_of_conduction_states_at_300_K_per_cm3": 1.4e+19, "conduction_bottom_at": "Γ", "distance_to_the_next_conduction_band_eV": 0.63, "hole_mass_mₑ": 4.0, "hole_masses_by_direction_mₑ": {"at 13° from [110]": 3.2, "at 12° from [101]": 4.1, "at 6° from [011]": 5.0}, "hole_density_of_states_mass_mₑ": 6.6, "effective_density_of_valence_states_at_300_K_per_cm3": 4.3e+20, "valence_top_at": "Γ", "distance_to_the_next_valence_band_eV": 0.03}, "structure": {"cell": {"a": 8.68, "b": 8.699, "c": 8.702, "alpha": 109.4, "beta": 109.34, "gamma": 109.38}, "sites": [["Hf", "1a", 0, 0, 0], ["Hf", "1a", 0.0036, 0.5007, 0.494], ["Hf", "1a", 0.0397, 0.7189, 0.2423], ["Hf", "1a", 0.2177, 0.1825, 0.4525], ["Hf", "1a", 0.2495, 0.4742, 0.2205], ["Hf", "1a", 0.2624, 0.9663, 0.7083], ["Hf", "1a", 0.294, 0.761, 0.9692], ["Hf", "1a", 0.476, 0.2223, 0.1853], ["Hf", "1a", 0.5005, 0.9336, 0.4255], ["Hf", "1a", 0.5063, 0.4326, 0.9249], ["Hf", "1a", 0.534, 0.7139, 0.738], ["Hf", "1a", 0.7168, 0.6862, 0.4696], ["Hf", "1a", 0.7432, 0.4668, 0.7085], ["Hf", "1a", 0.7635, 0.9787, 0.2288], ["Hf", "1a", 0.7805, 0.2615, 0.961], ["Hf", "1a", 0.9569, 0.2112, 0.6705], ["O", "1a", 0.0237, 0.2269, 0.9377], ["O", "1a", 0.0252, 0.5035, 0.7599], ["O", "1a", 0.2002, 0.9518, 0.9351], ["O", "1a", 0.2138, 0.2047, 0.7316], ["O", "1a", 0.4893, 0.4854, 0.1729], ["O", "1a", 0.5147, 0.6969, 0.9882], ["O", "1a", 0.741, 0.0038, 0.9723], ["O", "1a", 0.982, 0.7464, 0.477], ["N", "1a", 0.0125, 0.4565, 0.2463], ["N", "1a", 0.2355, 0.6893, 0.1577], ["N", "1a", 0.2657, 0.2399, 0.2521], ["N", "1a", 0.2856, 0.7319, 0.7046], ["N", "1a", 0.296, 0.9809, 0.4868], ["N", "1a", 0.4753, 0.4363, 0.6694], ["N", "1a", 0.4766, 0.7018, 0.481], ["N", "1a", 0.5204, 0.1942, 0.9482], ["N", "1a", 0.5222, 0.0109, 0.2169], ["N", "1a", 0.7103, 0.1982, 0.6795], ["N", "1a", 0.7208, 0.4272, 0.4374], ["N", "1a", 0.7683, 0.9333, 0.4506], ["N", "1a", 0.7819, 0.5153, 0.9843], ["N", "1a", 0.8014, 0.7451, 0.7474], ["N", "1a", 0.9744, 0.921, 0.1943], ["N", "1a", 0.9922, 0.2426, 0.4457]], "relaxed_in": "r²SCAN", "starting_structure": "a calculated one from the Materials Project"}, "ground_state": {"method": "r²SCAN", "program": "dft", "energy_above_hull_meV_per_atom": 0, "magnetic_order": "none"}, "notes_on_the_results": {"notes": ["With spin–orbit coupling the valence top is at a point near k = (−0.37, 0.33, 0.42), so the holes' masses may differ from these."]}, "run_times": {"this_property": ["r²SCAN single point with band energies, 5 runs (40 atoms, 3×3×3 k-mesh): from 45 s (bands at 63 k-points) to 4.1 min (bands at 320 k-points) on 16 vCPUs (AMD EPYC), summing to 16 min.", "BoltzTraP2, band interpolation and Boltzmann transport (40 atoms, 6 bands, 593 irreducible k-points): 5 s on 4 vCPUs (AMD EPYC).", "Together these used 4.3 vCPU-hours."]}}